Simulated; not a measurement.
{"series": "recombinative desorption, as the site changes (reaction: H* + Br* → HBr(g); crystal: Si; face: (001)-2×1; cover of the other sites: none; site's atoms: Si and Ge)", "what_changes": "the site", "about": "These values are gathered from the members' own records, and the series may have further members that aren't given here. A pair of members is compared in the methods that have both. The methods disagree on it if two put it in opposite orders, each by more than any stated margin, and it's otherwise too close to tell if one is within that margin. Signs are counted likewise. A percentage is null where the mean size is within the margin. Agreement between methods doesn't show that they're right.", "quantities": [{"quantity": "the reaction energy, in eV", "methods_and_checks": ["Plane-wave PAW DFT on slabs in the DFT code, with no zero-point terms. A learned potential proposed the structures, r²SCAN+rVV10 converged them, and any other method is a single point on those. This sort of step missed our check against measurements. Against 6 measured barriers to the desorption of H₂ from Si, Ge and diamond, and of HCl and HBr from Ge, with zero-point terms added and the lowest of our mechanisms for each, r²SCAN+rVV10 was off by 0.33 eV on average (15% of their mean size), and too high in 4. On the same structures the error was 0.34 eV (15%) in HSE06-D3(BJ), 0.43 eV (19%) in rev-vdW-DF2, 0.49 eV (21%) in RPBE. Of 8 differences over 0.3 eV between those cases, r²SCAN+rVV10 had the right sign in 8, and was off by 0.63 eV (39%) on average. Most of the references rest on desorption peaks with an assumed prefactor, and are uncertain by about 15%. The largest misses, on diamond, are each for one mechanism. RPBE has no dispersion term, so can put a state that dispersion binds, as it does a large adsorbed molecule, far too high. The methods' agreement is therefore also counted without it."], "members": [{"member": "at neighbouring atoms of two dimers in one row (Si–H and Ge–Br)", "note": "Its own record lists a doubt.", "r²SCAN+rVV10": 2.35, "HSE06-D3(BJ)": 2.28, "rev-vdW-DF2": 1.88, "RPBE": 1.54}, {"member": "at the two atoms of one dimer (Si–H and Ge–Br)", "note": "Its own record lists a doubt.", "r²SCAN+rVV10": 2.5, "HSE06-D3(BJ)": 2.49, "rev-vdW-DF2": 2.21, "RPBE": 1.84}], "agreement": {"margin": 0.03, "all methods but RPBE": {"on_each_member's_sign": {"agree": 2, "disagree": 0}, "on_each_pair's_order": {"agree": 1, "disagree": 0}}, "all methods": {"on_each_member's_sign": {"agree": 2, "disagree": 0}, "on_each_pair's_order": {"agree": 1, "disagree": 0}}, "HSE06-D3(BJ) against r²SCAN+rVV10": {"on_each_member's_sign": {"agree": 2, "disagree": 0}, "on_each_pair's_order": {"agree": 1, "disagree": 0}, "mean_difference": -0.04, "mean_absolute_difference_as_percent_of_the_mean_size": 1.6, "mean_absolute_difference_in_changes_between_members_as_percent_of_their_mean_size": 40.0}, "rev-vdW-DF2 against r²SCAN+rVV10": {"on_each_member's_sign": {"agree": 2, "disagree": 0}, "on_each_pair's_order": {"agree": 1, "disagree": 0}, "mean_difference": -0.38, "mean_absolute_difference_as_percent_of_the_mean_size": 15.7, "mean_absolute_difference_in_changes_between_members_as_percent_of_their_mean_size": 120.0}, "RPBE against r²SCAN+rVV10": {"on_each_member's_sign": {"agree": 2, "disagree": 0}, "on_each_pair's_order": {"agree": 1, "disagree": 0}, "mean_difference": -0.735, "mean_absolute_difference_as_percent_of_the_mean_size": 30.3, "mean_absolute_difference_in_changes_between_members_as_percent_of_their_mean_size": 100.0}}}]}